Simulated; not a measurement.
{"formula": "SnS2", "space_group": "P-3m1", "property": "lattice thermal conductivity", "of": {"temperature_K": 600}, "method": {"name": "the phonons' Boltzmann equation with three-phonon, four-phonon and isotope scattering, and wave-like tunnelling between branches, on forces from r²SCAN+rVV10", "program": "The DFT code, phono3py 4.13 and FourPhonon 1.3, with our own scripts for the force constants", "known_error": "In our test of r²SCAN+rVV10 near 300 K on 14 crystals of layers or chains, and none of molecules, it was typically a factor of 1.4 from the measured value, and mostly too high."}, "notes": ["The conductivity is a mean over directions, for the perfect lattice as it is at 0 K, whether or not that survives to this temperature.", "The force constants were fitted to the forces in 96 randomly displaced supercells, with Born charges found by perturbation theory with r²SCAN.", "Across weak bonds the value is the least sure: in three layered crystals, other random supercells moved it by 11 to 24%, and the ratio of the best direction to the worst by up to 37%.", "The strongest bonds set the cubic forces' share, which says little of a loosely held atom.", "The carriers' medians are weighted by the heat that each mode carries, and that of the free path needn't be the product of the other two. These medians follow whichever modes still carry the heat, so more scattering can raise them.", "The carriers' speed along a direction is only its part that way, and the figures that name no direction are of the mean.", "Branches are counted from the lowest at each wavevector.", "The phonons' mesh has 5,733 wavevectors, and a listed mode's share of the heat is that of all its equivalent wavevectors together. The modes nearest Γ also stand for the longer waves that the mesh misses, so their shares, and those of the lowest frequencies, depend on the mesh.", "Tunnelling between branches is in the conductivity, and is left out of the shares of the heat and of the medians. Tunnelling isn't calculated again for any figure in grains, with one isotope or without four-phonon scattering.", "The grains' walls are taken to scatter every phonon.", "Wavevectors q are in the reciprocal axes of the conventional cell.", "The values leave out spin–orbit coupling.", "The remaining notes are on the crystal's structure and ground state.", "The gap in r²SCAN+rVV10 is typically 20 to 30% too narrow, by our tests."], "caution": "Some of these results are doubtful; see the notes after them.", "structure": {"cell": {"a": 3.661, "c": 5.965}, "sites": [["Sn", "1a", 0, 0, 0], ["S", "2d", "1/3", "2/3", 0.2455]], "relaxed_in": "r²SCAN+rVV10", "starting_structure": "a calculated one from the Materials Project"}, "values": {"conductivity_W_per_m_K": 5.4, "conductivity_by_axis_W_per_m_K": {"a": 7.5, "b": 7.5, "c": 1.1}, "isotopically_pure_conductivity_W_per_m_K": 5.5, "conductivity_in_100_nm_grains_W_per_m_K": 3.8, "lattice_thermal_diffusivity_mm2_per_s": 3.1, "isochoric_heat_capacity_MJ_per_m3_K": 1.75, "heat_carriers": {"median_free_path_nm": 29, "median_speed_km_per_s": 3.1, "median_lifetime_ps": 7.8, "percent_of_heat_capacity_that_carries_half_the_heat": 1.8}, "heat_carriers_along_the_best_direction": {"median_speed_km_per_s": 2.8, "median_lifetime_ps": 7.1, "percent_of_heat_capacity_that_carries_half_the_heat": 1.2}, "heat_carriers_along_the_worst_direction": {"median_speed_km_per_s": 1.6, "median_lifetime_ps": 37, "percent_of_heat_capacity_that_carries_half_the_heat": 0.12}, "frequency_below_which_heat_is_carried_cm-1": {"50%": 56, "90%": 139}, "percent_of_heat_by_frequency_cm-1": {"0 to 25": 11, "25 to 50": 32, "50 to 75": 22, "75 to 100": 11, "100 to 125": 11, "125 to 150": 5, "150 to 175": 2, "175 to 200": 0, "200 to 225": 2, "over 225": 4}, "percent_of_heat_by_branch": {"1": 15, "2": 28, "3": 50, "4": 2, "5": 1, "6": 1, "7 to 9": 2}, "modes_that_carry_the_most_heat": [{"branch": 3, "at": "q = (1/21, 0, 1/13)", "equivalent_wavevectors": 6, "frequency_cm-1": 28, "speed_km_per_s": 5.3, "lifetime_ps": 66, "percent_of_heat": 3.7}, {"branch": 3, "at": "q = (1/21, 0, 0)", "equivalent_wavevectors": 6, "frequency_cm-1": 28, "speed_km_per_s": 5.5, "lifetime_ps": 51, "percent_of_heat": 3.7}, {"branch": 3, "at": "q = (0, 1/21, 1/13)", "equivalent_wavevectors": 6, "frequency_cm-1": 29, "speed_km_per_s": 5.3, "lifetime_ps": 35, "percent_of_heat": 1.9}, {"branch": 3, "at": "q = (1/21, 0, 2/13)", "equivalent_wavevectors": 6, "frequency_cm-1": 31, "speed_km_per_s": 4.6, "lifetime_ps": 51, "percent_of_heat": 1.7}, {"branch": 2, "at": "q = (1/21, 0, 0)", "equivalent_wavevectors": 6, "frequency_cm-1": 17, "speed_km_per_s": 3.3, "lifetime_ps": 62, "percent_of_heat": 1.6}, {"branch": 3, "at": "q = (1/21, 1/21, 1/13)", "equivalent_wavevectors": 12, "frequency_cm-1": 48, "speed_km_per_s": 5.2, "lifetime_ps": 18, "percent_of_heat": 1.6}, {"branch": 2, "at": "q = (0, 1/21, 1/13)", "equivalent_wavevectors": 6, "frequency_cm-1": 18, "speed_km_per_s": 3.1, "lifetime_ps": 73, "percent_of_heat": 1.4}, {"branch": 3, "at": "q = (0, 0, 1/13)", "equivalent_wavevectors": 2, "frequency_cm-1": 11, "speed_km_per_s": 2.5, "lifetime_ps": 280, "percent_of_heat": 1.3}], "heat_capacity_weighted_anharmonic_linewidth_percent_of_frequency": 4.1, "cubic_forces_at_classical_thermal_displacements_percent_of_harmonic": 22, "four_phonon_percent_of_heat_carrying_phonons_scattering": 8, "tunnelling_percent_of_conductivity": 2}, "ground_state": {"method": "r²SCAN+rVV10", "program": "dft", "energy_above_hull_meV_per_atom": 0, "magnetic_order": "none"}, "notes_on_the_results": {"notes": ["The conductivity would be 10% higher without four-phonon scattering, and 8% lower in the relaxation-time approximation.", "Our own correction for the longest sound waves, which phono3py's mesh samples poorly, gives 7% of the conductivity.", "At 600 K its phonons are strongly damped. Heat then also shifts their frequencies, which is left out, and can change the value by a third or more.", "A separate calculation of its harmonic spectrum, by frozen waves, found no imaginary mode at its own wavevectors."]}, "run_times": {"this_property": ["Drawing of randomly displaced supercells: 1 s on 4 vCPUs (AMD EPYC).", "r²SCAN+rVV10 single point, 46 runs: from 8 s (21 atoms, 20 k-points) to 40 s (30 atoms, 24 k-points) on 16 vCPUs, summing to 12 min.", "r²SCAN+rVV10 single point, 54 runs: from 21 s (18 atoms, 18 k-points) to 74 s (30 atoms, 2×2×2 k-mesh) on 4 vCPUs, summing to 36 min.", "r²SCAN DFPT permittivity and Born charges with their ground state (3 atoms, 243 k-points, 400-point k-mesh for the field's response in a reduced basis): 43 s on 4 vCPUs (AMD EPYC).", "phono3py and FourPhonon, phonon Boltzmann transport with three-phonon scattering and randomly sampled four-phonon processes, after a fit of force constants to given forces (3 atoms, 5,733 three-phonon q-points): 6.6 min on 16 vCPUs (AMD EPYC).", "Together these used 7.5 vCPU-hours."]}}